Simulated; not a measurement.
{"formula": "Ca2GeS4", "space_group": "Pnma", "property": "surface energy and band edges", "of": {"face": "(1 1 0)", "termination": "S, with S at 0.10 Å and GeS at 1.06 Å beneath it as cut"}, "method": {"name": "r²SCAN+rVV10 on a slab", "program": "dft"}, "notes": ["The cut isn't flat, but goes round some atoms.", "The cut breaks 12.0 Ca–S (2.77 to 2.85 Å) bonds per nm², for the two new faces together.", "The slab is bare and stoichiometric. A learned potential (PET-OMat) chose its cut and starting positions, from which r²SCAN+rVV10 relaxed it, with its middle held.", "The remaining notes are on the crystal's structure and ground state.", "The gap in r²SCAN+rVV10 is typically 20 to 30% too narrow, by our tests."], "caution": "Some of these results are doubtful; see the notes after them.", "structure": {"cell": {"a": 13.603, "b": 8.171, "c": 6.305}, "sites": [["Ca", "4a", 0, 0, 0], ["Ca", "4c", 0.2268, 0.25, 0.4825], ["Ge", "4c", 0.4069, 0.25, 0.9074], ["S", "4c", 0.0582, 0.25, 0.7296], ["S", "4c", 0.4076, 0.25, 0.2554], ["S", "8d", 0.169, 0.5368, 0.2601]], "relaxed_in": "r²SCAN+rVV10", "starting_structure": "a calculated one from the Materials Project", "slab": {"atoms": 84, "thickness_A": 21.0, "surface_cell": {"a": 6.3, "b": 15.87, "gamma": 90.0}}}, "values": {"surface_energy_J_per_m2": null, "ionisation_energy_eV": null, "electron_affinity_eV": null}, "ground_state": {"method": "r²SCAN+rVV10", "program": "dft", "energy_above_hull_meV_per_atom": 0, "magnetic_order": "none"}, "notes_on_the_results": {"notes": ["More than 3.5 Å below the face, neighbouring atoms move 0.5 Å against each other as the slab relaxes, so it may no longer be a piece of this crystal. So its figures are unreliable, and none is given as a value.", "The remaining notes are on the crystal's structure and ground state.", "Learned potentials relaxed some other structures of this formula and put them higher, and DFT didn't calculate them, so one may still be lower."], "on_the_method": {"known_error": "None applies, since it gives no value."}}, "run_times": {"this_property": ["The learned potential PET-OMat, first guess at the structure, which DFT may not use (28 atoms): 7 s on 4 vCPUs (Intel Xeon).", "The learned potential PET-OMat, screening and relaxations of candidate slabs, 4 runs (at most 128 atoms): from 80 s (1 face) to 11 min (13 faces) on 16 vCPUs (AMD EPYC), summing to 20 min.", "r²SCAN+rVV10 relaxation in a fixed cell, 10 runs (cell with vacuum): from 38 s (56 atoms, 6 k-points, 9 steps) to 7.0 min (168 atoms, 4 k-points, 6 steps) on 16 vCPUs, summing to 22 min.", "r²SCAN+rVV10 single point, 17 runs: from 8 s (56 atoms, 2 k-points, cell with vacuum) to 4.3 min (168 atoms, 4 k-points, cell with vacuum) on 16 vCPUs, summing to 21 min.", "r²SCAN+rVV10 single point, 3 runs (28 atoms): from 35 s (4 k-points, cell with vacuum) to 45 s (24 k-points) on 4 vCPUs (Intel Xeon), summing to 2.0 min.", "r²SCAN+rVV10 single point with band energies, 5 runs (cell with vacuum): from 86 s (84 atoms, 8 k-points, bands at 14 k-points) to 5.2 min (168 atoms, 4 k-points, bands at 12 k-points) on 16 vCPUs, summing to 16 min.", "r²SCAN+rVV10 single point with band energies (28 atoms, 18 k-points, bands at 1 k-point): 51 s on 4 vCPUs (Intel Xeon).", "HSE06 single point with band energies (28 atoms, 18 k-points, bands at 2 k-points): 36 s on 32 vCPUs (AMD EPYC).", "HSE06 single point, 4 runs (cell with vacuum): from 16 s (28 atoms, 4 k-points) to 3.6 min (112 atoms, 1 k-point) on 16 vCPUs, summing to 7.2 min.", "Together these used 23 vCPU-hours.", "These runs were for 5 cuts of its faces together."]}}